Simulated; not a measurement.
{"formula": "BiO(NO3)", "space_group": "Aem2", "property": "band gap under pressure", "method": {"name": "r²SCAN+rVV10, from cells of slightly less and more volume with the shape and atoms relaxed, at 0 K", "program": "dft", "known_error": "In our tests of r²SCAN on nine mostly stiff crystals without moments, the gap's dE/d ln V was on average 1.0 eV from the measured one and its dE/dP 7 meV per GPa, though a soft crystal's error per GPa can be many times that."}, "notes": ["Its molecules, chains or layers are only weakly bound to one another, so the modulus, and any slope per GPa, is rough.", "The slopes leave out spin–orbit coupling, which can change them.", "The remaining notes are on the crystal's structure and ground state.", "Without spin–orbit coupling, a wide gap in r²SCAN+rVV10 of an oxide of Bi is typically within about 10% of the measured edge of absorption.", "With spin–orbit coupling a gap in r²SCAN+rVV10 is usually too narrow, so it needn't be nearer the real one than the gap without."], "caution": "Some of these results are doubtful; see the notes after them.", "values": {"gap_slope_with_pressure_meV_per_GPa": null, "gap_slope_with_log_volume_eV": null, "least_direct_gap_slope_with_log_volume_eV": 0.09, "hydrostatic_bulk_modulus_GPa": 38.5}, "structure": {"cell": {"a": 9.434, "b": 5.762, "c": 5.763}, "sites": [["Bi", "4c", 0.1285, 0.25, 0], ["N", "4c", 0.3586, 0.25, 0.3599], ["O", "4a", 0, 0, 0.2079], ["O", "4c", 0.4629, 0.25, 0.4771], ["O", "8d", 0.2975, 0.0626, 0.2906]], "relaxed_in": "r²SCAN+rVV10", "starting_structure": "a calculated one, made by putting other elements into a structure from the Materials Project or the Crystallography Open Database and relaxing it with the learned potential PET-OMat"}, "ground_state": {"method": "r²SCAN+rVV10", "program": "dft", "energy_above_hull_meV_per_atom": 43, "band_gap_eV": 3.34, "band_gap_with_spin_orbit_eV": 2.84, "magnetic_order": "none"}, "notes_on_the_results": {"notes": ["With 2% less and more volume (steps of 0.02 in ln V), and the shape and atoms relaxed, the pressure changes by +0.86 and −0.68 GPa, which is a bulk modulus of 38.5 GPa. Each 1% of volume changes a by 0.67%, b by 0.09% and c by 0.24%.", "The r²SCAN+rVV10 gap changes by −9 meV when squeezed and by −14 meV when stretched. Those make no single slope, as the top of the valence bands moves to another k-point when stretched. The squeezed side alone gives a dE/d ln V of 0.43 eV and the stretched side −0.70, and neither counts as a result.", "The least direct gap changes by −1 meV when squeezed and by +3 meV when stretched, so its dE/d ln V is 0.09 eV and its dE/dP is −2.5 meV per GPa. The two sides differ, so that slope is rough.", "A slope of under 1 eV in the volume is within the method's error, so even its sign is unsure.", "The remaining notes are on the crystal's structure and ground state.", "The crystal lies 43 meV per atom above another structure of this formula, one built by analogy with a form of YNO₄, in space group Pcca."]}, "run_times": {"this_property": ["r²SCAN+rVV10 relaxation in a fixed cell, 6 runs (12 atoms, 256 k-points): from 11 s (1 step) to 33 s (7 steps) on 16 vCPUs (AMD EPYC), summing to 2.2 min.", "r²SCAN+rVV10 single point with band energies, 2 runs (12 atoms, 64 k-points): 17 s (bands at 58 k-points) and 20 s (bands at 69 k-points) on 4 vCPUs (AMD EPYC).", "r²SCAN+rVV10 single point with band energies (12 atoms, 64 k-points, bands at 80 k-points): 10 s on 16 vCPUs (AMD EPYC).", "Together these used 40 vCPU-minutes."]}}